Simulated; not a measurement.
{"formula": "Ba2NiFe10Sn2O22", "space_group": "P-3m1", "property": "relaxed structure and formation energy", "method": {"name": "r²SCAN+U (U = 2.4 eV on Ni and 2.5 eV on Fe)", "program": "dft", "known_error": "On oxides and halides with a U in our tests, it missed measured formation enthalpies by 0.03 eV per atom and volumes by 1% on average. Its competing phases and elements may have used any of our builds. Put on one zero, their energies agreed within 0.13 meV per atom in nine of ten, but about one magnetic run in fifty ended in another state."}, "notes": ["A learned potential took the relaxation's first steps, and DFT finished it. No distortion of lower symmetry was looked for, except any that an order of spins or orbitals brings, so the crystal may be unstable against one.", "The values with spin–orbit coupling rest on a further run, with no atom moved and the spins started along c. All the others leave it out.", "The hull is built from a list of measured and predicted phases of these elements, in the same method. Most of those were relaxed by a learned potential and then loosely by DFT, which in a few left the potential's cell as it was.", "The energies of the metals with a U, and of O₂, F₂ and Cl₂, each have a shift that is fitted to measured formation enthalpies.", "A label such as Fe1 counts that element's sites, in the structure's order.", "Our list of phases has no other structure of this formula, so none was compared.", "In our tests on oxides, the gap in r²SCAN with a U missed measured ones by 0.5 eV on average, and was about as often too wide as too narrow.", "r²SCAN+U can choose the wrong magnetic order, or give one to a crystal that really has none."], "caution": "Some of these results are doubtful; see the notes after them.", "structure": {"cell": {"a": 5.937, "c": 14.319}, "sites": [["Ba", "2d", "1/3", "2/3", 0.425], ["Ni", "1a", 0, 0, 0], ["Fe", "2c", 0, 0, 0.3751], ["Fe", "2d", "1/3", "2/3", 0.9534], ["Fe", "6i", 0.169, 0.831, 0.1704], ["Sn", "2d", "1/3", "2/3", 0.6802], ["O", "2c", 0, 0, 0.2408], ["O", "2d", "1/3", "2/3", 0.0879], ["O", "6i", 0.1584, 0.8416, 0.913], ["O", "6i", 0.1748, 0.8252, 0.5915], ["O", "6i", 0.4944, 0.5056, 0.2438]], "relaxed_in": "r²SCAN+U (U = 2.4 eV on Ni and 2.5 eV on Fe)", "before_relaxation": {"source": "a calculated one from the Open Quantum Materials Database", "space_group": "P-3m1", "cell": {"a": 5.943, "c": 14.283}, "sites": [["Ba", "2d", "1/3", "2/3", 0.4241], ["Ni", "1a", 0, 0, 0], ["Fe", "2c", 0, 0, 0.3787], ["Fe", "2d", "1/3", "2/3", 0.9528], ["Fe", "6i", 0.1692, 0.8308, 0.1716], ["Sn", "2d", "1/3", "2/3", 0.679], ["O", "2c", 0, 0, 0.2419], ["O", "2d", "1/3", "2/3", 0.0897], ["O", "6i", 0.1576, 0.8424, 0.9124], ["O", "6i", 0.1747, 0.8253, 0.5884], ["O", "6i", 0.493, 0.507, 0.2458]]}}, "values": {"formation_energy_eV_per_atom": -1.918, "energy_above_hull_meV_per_atom": 0, "band_gap_eV": 1.8, "gap_is_direct": true, "least_direct_gap_eV": 1.8, "density_g_per_cm3": 5.63, "volume_Å3_per_atom": 11.81, "magnetic_order": "ferrimagnetic", "kind_of_order_is_decided_in_this_method": false, "net_moment_μB_per_formula_unit": 12.0, "formation_energy_with_spin_orbit_eV_per_atom": -1.916, "band_gap_with_spin_orbit_eV": 1.79, "dimensions_of_bonding": 3, "is_polar": false, "nearest_neighbours_Å": {"Fe–O": 1.86, "Ni–O": 2.05, "Sn–O": 2.07, "Ba–O": 2.89}, "neighbours": {"Ba": "12 O (3 at 2.89, 6 at 2.98 and 3 at 3.08 Å) [BaO₁₂ cuboctahedron]", "Ni": "6 O at 2.05 Å [NiO₆ octahedron, angles 87 to 93°]", "Fe1 and Fe2": "4 O at 1.86 to 1.93 Å [FeO₄ tetrahedron, angles 105 to 114°]", "Fe3": "6 O at 1.98 to 2.07 Å [FeO₆ octahedron, angles 84 to 96°]", "Sn": "6 O (3 at 2.07 and 3 at 2.08 Å) [SnO₆ octahedron, angles 86 to 95°]", "O1": "4 Fe (1 at 1.92 and 3 at 2.01 Å)", "O2": "4 Fe (1 at 1.93 and 3 at 2.06 Å)", "O3": "3 Fe (1 at 1.89 and 2 at 2.07 Å) and 1 Ni at 2.05 Å", "O4": "1 Fe at 1.86 Å, 1 Sn at 2.07 Å (Fe–O–Sn 127°) and 3 Ba (1 at 2.89 and 2 at 2.98 Å)", "O5": "2 Fe at 1.98 Å, 1 Sn at 2.08 Å and 1 Ba at 3.08 Å"}, "shortest_distances_of_other_pairs_Å": {"Fe–Fe": 2.93, "Ni–Fe": 3.0, "Ba–Fe": 3.5, "Fe–Sn": 3.52, "Ba–Sn": 3.65}, "lowest_mixture_of_other_formulas": [{"formula": "Fe2O3", "space_group": "R-3c", "share_of_atoms": 0.54, "formation_energy_eV_per_atom": -1.703, "structure_is_from": "the Materials Project"}, {"formula": "BaSnO3", "space_group": "Pm-3m", "share_of_atoms": 0.27, "formation_energy_eV_per_atom": -2.552, "structure_is_from": "the Materials Project"}, {"formula": "NiFe2O4", "space_group": "Imma", "share_of_atoms": 0.189, "formation_energy_eV_per_atom": -1.598, "structure_is_from": "the Materials Project"}], "energy_above_that_mixture_meV_per_atom": -5}, "notes_on_the_results": {"notes": ["Through its 12 O, Ba shares faces with 3 Ba and 4 Sn, edges with 6 Fe, and corners with 6 Ba and 3 Fe. Through its 6 O, Ni shares edges with 6 Fe, and corners with 6 Fe. Through its 4 O, Fe1 shares edges with 3 Ba, and corners with 3 Ba, 3 Fe (Fe–O–Fe 120°) and 3 Sn. Through its 4 O, Fe2 shares corners with 3 Ni and 9 Fe (Fe–O–Fe 122 to 125°). Through its 6 O, Fe3 shares edges with 1 Ba, 1 Ni and 4 Fe, and corners with 4 Fe (Fe–O–Fe 120 to 125°) and 2 Sn. Through its 6 O, Sn shares faces with 4 Ba, and corners with 9 Fe.", "The formation energy is relative to bcc Ba, Ni's fitted energy, Fe's fitted energy, grey Sn and O₂'s fitted energy.", "The magnetic order is undecided, since the lowest states are too close to rank with confidence.", "Occupations of the d shells' natural orbitals, out of 1 for each spin, with U = 2.5 eV on Fe and 2.4 eV on Ni: Ni, majority 1.00 × 2, 0.99 × 3 and minority 0.99 × 3, 0.16 × 2; Fe1, majority 1.00 × 2, 0.99 × 3 and minority 0.23 × 2, 0.21, 0.12 × 2; Fe2, majority 0.99 × 5 and minority 0.21 × 2, 0.20, 0.13 × 2; Fe3, majority 1.00 × 3, 0.99 × 2 and minority 0.27, 0.26, 0.11, 0.08 × 2.", "The band gap is direct, at A. Both edges of the gap belong to the minority spin. The valence bands are as high at Γ, to within 0.01 eV."]}, "run_times": {"relaxation_and_ground_state": ["The learned potential PET-OMat, first guess at the structure, which DFT may not use (37 atoms): 12 s on 4 vCPUs (AMD EPYC).", "r²SCAN+U single point, 83 runs (spin-polarised): from 9 s (37 atoms, 36 k-points, light settings) to 44 s (74 atoms, 98 k-points) on 16 vCPUs, summing to 33 min.", "r²SCAN+U single point (37 atoms, 36 k-points, light settings): 22 s on 4 vCPUs (AMD EPYC).", "r²SCAN+U relaxation, 3 runs (spin-polarised, 6 steps): from 22 s (37 atoms, 36 k-points) to 47 s (74 atoms, 16 k-points) on 16 vCPUs (AMD EPYC), summing to 95 s.", "r²SCAN+U single point with band energies, 3 runs (37 atoms, spin-polarised): from 19 s (36 k-points, bands at 10 k-points) to 66 s (196 k-points, bands at 34 k-points) on 16 vCPUs (AMD EPYC), summing to 2.1 min.", "r²SCAN+U+SOC single point with band energies (37 atoms, 36 k-points, bands at 10 k-points): 52 s on 16 vCPUs (AMD EPYC).", "Together these used 10 vCPU-hours."]}}